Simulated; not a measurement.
{"formula": "LaMoO4", "space_group": "Cmcm", "property": "magnetic ground state among collinear orders", "method": {"name": "r²SCAN+U (U = 2.7 eV on Mo)", "program": "dft", "known_error": "On oxides and halides with a U in our tests, it told rightly whether a magnet has a net moment or is an antiferromagnet in 158 of 184, missed measured ordered moments by 0.3 μB on average, and gave an order to 10 of 11 that really have none. Its competing phases and elements may have used one too. Put on one zero, their energies agreed within 0.13 meV per atom in nine of ten, but about one magnetic run in fifty ended in another state."}, "notes": ["The moments are spins alone, and a site's is that within a sphere whose radius is about 0.4 of its atom's shortest bond. That holds only a third to three quarters of a 4d or 5d ion's spin.", "A label such as O1 counts that element's sites, in the structure's order.", "The gap in r²SCAN+U may be too narrow, but a U on Mo or W can also open a gap in a crystal that is really a metal.", "A U can give moments to a compound with one d electron that really has none, as it does the metal SrVO₃, and VO₂, whose ions really pair."], "caution": "Some of these results are doubtful; see the notes after them.", "values": {"magnetic_order": "antiferromagnetic", "kind_of_order_is_decided_in_this_method": true, "net_moment_μB_per_formula_unit": 0.0, "site_moments_μB": {"Mo": [0.45, -0.45], "O1": [0.04, -0.04]}, "list_of_orders": [{"order": "the ground state's order (spins opposed in all of the Mo–Mo pairs at 3.95 Å, half at 4.84 Å, half at 5.75 Å and none at 6.10 Å)", "energy_meV_per_magnetic_atom": -25}, {"order": "spins opposed in all of the Mo–Mo pairs at 3.95 Å, half at 4.84 Å, half at 5.75 Å and all at 6.10 Å", "energy_meV_per_magnetic_atom": -23}, {"order": "spins opposed in none of the Mo–Mo pairs at 3.95 Å, all at 4.84 Å, none at 5.75 Å and all at 6.10 Å", "energy_meV_per_magnetic_atom": -2.3}, {"order": "spins opposed in none of the Mo–Mo pairs at 3.95 Å, none at 4.84 Å, all at 5.75 Å and all at 6.10 Å", "energy_meV_per_magnetic_atom": -2.3}, {"order": "parallel spins", "energy_meV_per_magnetic_atom": 0}]}, "structure": {"cell": {"a": 3.953, "b": 10.797, "c": 8.573}, "sites": [["La", "4a", 0, 0, 0], ["Mo", "4c", 0, 0.2988, 0.25], ["O", "4c", 0, 0.134, 0.25], ["O", "4c", 0, 0.8479, 0.25], ["O", "8f", 0, 0.3808, 0.0564]], "relaxed_in": "r²SCAN+U (U = 2.7 eV on Mo)", "starting_structure": "a calculated one from the Alexandria database"}, "ground_state": {"method": "r²SCAN+U", "program": "dft", "energy_above_hull_meV_per_atom": 54}, "notes_on_the_results": {"notes": ["By their coarse meshes of k-points, the list's energies can be several meV off.", "The crystal's relaxation began in space group P2_1/c with 24 atoms in the primitive cell, and ended within 0.03 Å of the higher symmetry of space group Cmcm.", "Another structure of this formula, one from Alexandria in space group C2/c, lies 44 meV per atom below the crystal.", "Spins are opposed in all of the Mo–Mo pairs at 3.95 Å and in half at 4.84 Å. The spins form (110) layers 1.5 to 2.2 Å apart, two up and two down. The pairs that O bridges at over 140° are Mo–O–Mo at 3.95 Å (150°), all opposed.", "This is the lowest state found from 21 collinear starts. The list's distances and energies, per Mo, are from rougher runs with fewer k-points, on one structure close to the final one. With the two compared states relaxed and with the full k-points, this state lies 24 meV per Mo below parallel spins.", "The electrons with a U may settle in several states, and this is the lowest that a search found in this cell."]}}